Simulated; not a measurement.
{"step": "CuI* + Al* → AlI* + Cu*", "covered_by": "Al*, 23 in the cell, or 15.7 a nm²", "face": "θ-CuAl₂(001)", "about": "Part of a network of reactions for the thermal atomic layer deposition of CuAl2 on itself. The slab was cut from the crystal at rev-vdW-DF2's lattice (a = 6.044, c = 4.870 Å), and is 7.1 Å thick, with its lowest 55% of atoms held and Al outermost. In rev-vdW-DF2 it had the lowest surface energy of 29 endings of 9 low-index faces that aren't polar, each in its smallest cell, at chemical potentials midway between those of the film's equilibria with its two neighbouring solids. In rev-vdW-DF2's tests of this slab with Cl, CO and an adatom, a finer k-mesh than the energies' moved an energy of adsorption by up to 0.07 eV (5.8%), a wider cell (where the site was the same) by 0.02 eV (1.8%), and more held layers by 0.10 eV (8.0%), where the percentages are of those energies' mean size. The film is taken to be this form of the crystal, though it may grow in another, or be amorphous.", "method": "Plane-wave PAW DFT in our DFT code. rev-vdW-DF2 made the structures and vibrations, from starts that learned potentials proposed, and r²SCAN+rVV10, optB88-vdW and RPBE are single points on those structures. optB88-vdW is close kin to rev-vdW-DF2, so their agreement shows little. RPBE has no dispersion, so it binds large fragments too weakly, to the slab and to each other. A star marks what is adsorbed. Energies are electronic, with no zero-point energy unless they say so. PET-MAD ran with D3 dispersion. The slab is Al64Cu24, with its lowest 48 atoms held, in a cell of 1.46 nm² by 27.5 Å, with a dipole correction. Its k-mesh is 3×3 for structures and 3×3 for energies, which are extrapolated from a Gaussian smearing of 0.2 eV. Each energy had a search for lower electronic states. rev-vdW-DF2's also tested for a magnet, and the other methods have spin only where it found one. In a bond or a structure the slab's atoms are marked (s) and the layer's (l), and z is from the slab's highest atom under the layer alone. Atoms count as bonded within 1.22 times the sum of their covalent radii plus 0.1 Å, and hollows of different stacking aren't told apart. Wavenumbers are with the slab held still, so by the reduced mass the stretch of a bond to one of its atoms is too low, by up to about half where that atom is much the lighter. The layer is held still too, so the stretch of a heavy atom's bond to one of its light atoms can be several times too low. The layer serves as the surface. Its atoms stay near their places in the lowest arrangement found in which all touch the slab, and none of the slab's moves by over about 1.8 Å. Each energy is taken against that layer alone. Whatever the equation names is added to the whole layer. Whether such a layer would form, or last at a process's temperature, isn't tested here. Each reactant and product is at its lowest found, in a cell of its own with the whole layer.", "the_layer_alone_in_rev-vdW-DF2": {"copies_by_their_bonds": {"Al to 4 Al and 1 Cu": 7, "Al to 1 Al": 6, "Al to 2 Al": 5, "Al to 3 Al": 3, "no bond to the slab": 2}, "contacts_of_bonding_length_between_copies": {"Al–Al": 59}}, "search": "The learned potential PET-MAD began 18 scans and 40 guesses with the bonds half made, and refined the lowest. DFT tried 3 of its lowest paths, and a lower one may exist. Moves between sites are taken to be faster than the step.", "known_errors": ["Against 15 barriers of small molecules on Ru, Rh, Ir and NiAl, derived from measurements (three are those of functionals that match molecular beams, one of them RPBE), the mean absolute error was 0.41 eV (46% of the mean size) in rev-vdW-DF2, 0.50 (55%) in r²SCAN+rVV10, 0.35 (39%) in optB88-vdW and 0.16 (18%) in RPBE. On average rev-vdW-DF2 put the 7 from the gas 0.56 eV (77%) too low, the 5 splittings on the surface 0.29 eV (31%) too low and the 3 recombinations 0.28 eV (22%) too high. In rev-vdW-DF2, 29 differences between them of over 0.2 eV (0.87 on average) were 58% off, and 86% had the right sign. So rev-vdW-DF2 missed our pass mark (0.2 eV and 25%, with differences under 50% off and 85% right in sign). RPBE met it. Trends between faces are barely tested. No measured case had a halogen, a precursor or a large ligand, or was on Mo or a silicide.", "In all 26 whole reactions that were checked against tabulated enthalpies (of metal halides, carbonyls and RuO₄), all four methods put the way from the gaseous precursor to the film too far uphill, by a mean 1.6 to 1.9 eV a molecule (47% to 57% of the mean size). Their spread doesn't show this error, and how it's shared among the steps is unknown.", "That check is of clean faces. Among spectators only two values were checked, water's binding among O on Ru and CO's barrier to burning among O on Rh (with 0.44 of a layer, against the measured 0.5), and the mean absolute error was 0.18 eV (20% of the mean size) in rev-vdW-DF2, 0.33 (37%) in r²SCAN+rVV10, 0.18 (21%) in optB88-vdW and 0.27 (30%) in RPBE. These are too few for a pass.", "A lower arrangement may exist. A fragment that is no step's reactant has seldom had such a start.", "Of 161 random states and tops on covered faces, a search twice as long from another seed found one lower by over 0.1 eV for 29 (18%), by 1.12 eV at most, and only a higher one for 25. It found one for 1 of the 2 that had none.", "In 14 random cases with no spin in the narrower cells, VASP's r²SCAN+rVV10 gave the saddles' heights over their two ends within 0.008 eV of this program's on average (1.0% of their mean size), and 0.04 eV at worst."], "outcome": "The top is a saddle that was converged on DFT's forces, with a negative curvature along its mode. DFT relaxations from its two sides gave the structures before and after it. Those could stop at 0.05 eV/Å, so either may be a shelf and no true minimum. It's the highest point of a path of several stages, not all of which DFT followed.", "top_above_the_reactants_eV": {"covered": {"rev-vdW-DF2": 0.37, "r²SCAN+rVV10": 0.48, "optB88-vdW": 0.36, "RPBE": 0.51, "range": "0.15 eV, 35% of their mean size (0.12 eV without RPBE)"}, "clean": {"rev-vdW-DF2": 0.3, "r²SCAN+rVV10": 0.28, "optB88-vdW": 0.28, "RPBE": 0.2}}, "top_above_the_products_eV": {"covered": {"rev-vdW-DF2": 0.56, "r²SCAN+rVV10": 0.59, "optB88-vdW": 0.57, "RPBE": 0.72, "range": "0.16 eV, 26% of their mean size (0.03 eV without RPBE)"}, "clean": {"rev-vdW-DF2": -0.15, "r²SCAN+rVV10": -0.09, "optB88-vdW": -0.13, "RPBE": -0.35}}, "reaction_energy_eV": {"covered": {"rev-vdW-DF2": -0.18, "r²SCAN+rVV10": -0.11, "optB88-vdW": -0.21, "RPBE": -0.21, "range": "0.10 eV, 56% of their mean size (0.10 eV without RPBE)", "signs": "agree"}, "clean": {"rev-vdW-DF2": 0.44, "r²SCAN+rVV10": 0.37, "optB88-vdW": 0.41, "RPBE": 0.55}}, "rates": {"about": "By transition-state theory, at kT/h over the highest in free energy of the top and the two sides, with no tunnelling, diffusion or count of equivalent paths. Where two fragments meet, a constant is per site, and is to be multiplied by both coverages. The adsorbate's atoms vibrate harmonically on a rigid slab, with imaginary modes and those under 50 cm⁻¹ raised to that, which understates the entropy of what is loosely bound. They leave out the layer's own vibrations and the entropy of its arrangements.", "°C": [200, 300, 400], "forward": {"rev-vdW-DF2_zero_point_change_to_the_top_eV": -0.01, "rev-vdW-DF2_prefactor_over_the_top_at_300_°C_per_s": "2.8e+12", "log10_rate_constant_per_s": {"rev-vdW-DF2": [8.5, 9.2, 9.7], "r²SCAN+rVV10": [7.4, 8.3, 8.9], "optB88-vdW": [8.7, 9.3, 9.8], "RPBE": [7.1, 8.1, 8.7], "range": [1.6, 1.2, 1.1], "range_without_RPBE": [1.3, 1.0, 0.9]}}, "backward": {"rev-vdW-DF2_zero_point_change_to_the_top_eV": -0.01, "rev-vdW-DF2_prefactor_over_the_top_at_300_°C_per_s": "1.8e+12", "log10_rate_constant_per_s": {"rev-vdW-DF2": [6.4, 7.5, 8.2], "r²SCAN+rVV10": [6.1, 7.2, 7.9], "optB88-vdW": [6.3, 7.3, 8.1], "RPBE": [4.7, 6.0, 7.0], "range": [1.7, 1.5, 1.2], "range_without_RPBE": [0.3, 0.3, 0.3]}}}, "in_rev-vdW-DF2": {"apart": {"CuI*": "Cu to 6 Al; I to 1 Al", "Al*": "Al to 6 Al", "AlI*": "Al to 6 Al", "Cu*": "Cu to 8 Al"}, "along_the_path": {"before": {"eV_against_the_top_on_the_structures_mesh": -0.03, "parting_Cu1–I2_Å": 2.67, "forming_I2–Al3_Å": 3.95, "bonded": "Cu to 6 Al; I to 1 Al; Al to 5 Al"}, "top": {"eV_against_the_top_on_the_structures_mesh": 0.0, "parting_Cu1–I2_Å": 2.67, "forming_I2–Al3_Å": 3.42, "bonded": "Cu to 6 Al; I to 1 Al; Al to 5 Al"}, "after": {"eV_against_the_top_on_the_structures_mesh": -0.44, "parting_Cu1–I2_Å": 2.73, "forming_I2–Al3_Å": 2.71, "bonded": "Cu to 5 Al; Al to 6 Al"}}, "at_the_top": {"bonds_to_the_slab_Å": {"Cu1–Al(l)": [2.44, 2.48, 2.51, 2.54, 2.71], "Cu1–Al(s)": [2.72], "I2–Al(l)": [3.03], "Al3–Al(l)": [2.65, 2.66, 2.78, 2.86, 2.93]}, "own_bonds_Å": {"Cu1–I2": 2.67}, "bader_charge_e": -1.47, "bader_charges_e": {"Cu1": -1.12, "I2": -0.48, "Al3": 0.14}, "work_function_eV": {"the_layer_alone": 4.32, "with_it": 4.46}, "wavenumbers_cm-1": "6i 33 62 111 126 152 158 177 219", "structure_Å": "Cu1 0.00 0.00 2.44; I2 -0.73 0.81 4.88; Al3 -1.79 3.94 3.99; Al(s) -0.72 0.52 -0.12; Al(l) -1.79 -1.45 1.51; Al(l) 2.69 0.00 2.75; Al(l) -1.83 1.71 2.20; Al(l) 1.32 -2.13 2.06; Al(l) 1.26 1.75 1.29; Al(l) -3.85 3.72 2.33; Al(l) -3.01 6.28 2.73; Al(l) -0.20 5.95 3.30; Al(l) -1.41 4.42 1.27"}}, "notes": ["The equation's Al* is a further atom on the whole layer, which is often bound more weakly than the layer's own, and its coverage isn't the layer's. Handing the same piece to the layer's own atoms is another step, the plain splitting.", "Where a top lies below the reactants or the products, the barrier is only the rise to the higher of those."], "doubts": ["Some of these results are doubtful; see the notes after them."], "notes_on_the_results": {"doubts": ["CuI* moves distant atoms of the slab or the layer by up to 1.24 Å, so its energy may include a change of the face itself.", "On PET-MAD 7 of 40 starts of CuI* broke up, so it may split as it lands. Its state is only the lowest that stayed whole.", "Al* moves distant atoms of the slab or the layer by up to 0.49 Å, so its energy may include a change of the face itself.", "AlI* moves distant atoms of the slab or the layer by up to 0.47 Å, so its energy may include a change of the face itself.", "Cu* moves distant atoms of the slab or the layer by up to 0.45 Å, so its energy may include a change of the face itself.", "In rev-vdW-DF2 2 of 4 starts of Cu* didn't stay as they were. The lowest of those moved an atom of the surface by 2.5 Å, 0.00 eV above the given state.", "Cu* on the clean face moves distant atoms of the slab by up to 0.63 Å, so its energy may include a change of the face itself.", "The top moves distant atoms of the slab or the layer by up to 0.47 Å, so its energy may include a change of the face itself.", "Past the top the new bond has formed, but the products are still joined. DFT didn't follow the rest of the way, so the barrier may be too low.", "On the clean face, past the top the new bond has formed, but the products are still joined. DFT didn't follow the rest of the way, so the barrier may be too low."]}, "run_times": ["a search for a fragment's layers with the learned potential PET-MAD (116 atoms): 3,541 s on 16 vCPUs (AMD EPYC).", "anneals by molecular dynamics, and relaxations with a learned potential, and not DFT (111 atoms): 121 s on one shared H100.", "relaxations with a learned potential, and not DFT (111 atoms): 2 s on one shared H100.", "rev-vdW-DF2 relaxation of a slab in our DFT code, 8 runs (111 atoms): 81 to 248 s each on 16 vCPUs (AMD EPYC, Intel Xeon).", "rev-vdW-DF2 single point on a slab in our DFT code, with a search for lower electronic states, 4 runs (111 to 114 atoms): 62 to 521 s each on 16 vCPUs (AMD EPYC, Intel Xeon).", "a search for a fragment's poses with the learned potential PET-MAD (113 atoms): 411 s on 16 vCPUs (AMD EPYC).", "a search for a step's saddles with the learned potential PET-MAD (114 atoms): 1,307 s on 16 vCPUs (AMD EPYC).", "rev-vdW-DF2 search for a saddle and its ends in our DFT code, with the learned potential PET-MAD choosing the steps (114 atoms): 3,888 s on 32 vCPUs (AMD EPYC).", "r²SCAN+rVV10 single point on a slab in our DFT code, with a search for lower electronic states, 2 runs (111 to 114 atoms): 134 to 169 s each on 16 vCPUs (AMD EPYC).", "optB88-vdW single point on a slab in our DFT code, with a search for lower electronic states, 2 runs (111 to 114 atoms): 56 to 196 s each on 16 vCPUs (AMD EPYC, Intel Xeon).", "RPBE single point on a slab in our DFT code, with a search for lower electronic states, 2 runs (111 to 114 atoms): 41 to 63 s each on 16 vCPUs (AMD EPYC, Intel Xeon).", "rev-vdW-DF2 force constants of an adsorbate by finite differences in our DFT code (114 atoms): 485 s on 16 vCPUs (AMD EPYC)."]}